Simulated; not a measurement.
{"formula": "HgGa4As4S", "space_group": "R3m", "property": "electric field gradients and quadrupole couplings", "method": {"name": "r²SCAN", "program": "dft", "known_error": "These runs use's own PAW data, which differ from the ground state's."}, "notes": ["The gradients are for atoms at rest. Vzz is the tensor's principal value of largest size. A coupling is the size of eQVzz/h, for the isotope's tabulated quadrupole moment Q (Stone, IAEA, INDC(NDS)-0833, 2021). A site's number counts its element's sites in the structure's order.", "Spin–orbit coupling is left out, which can move the gradients at and beside Hg. In our tests it moved some heavy elements' by next to nothing, and Bi's in Bi₂Se₃ by over half.", "We haven't compared a gradient at Hg with measurement, so the known error doesn't cover it."], "caution": "The crystal's structure or ground state is in some doubt; see the notes after the results.", "values": {"sites": {"Hg": {"Vzz_1e21_V_per_m2": -22.2, "asymmetry": 0.0, "Vzz_axis": "along c (towards a neighbouring As)", "isotope": "201Hg", "quadrupole_coupling_size_MHz": 208, "highest_NQR_line_MHz": 104}, "Ga1": {"Vzz_1e21_V_per_m2": -0.25, "asymmetry": 0.0, "isotope": "69Ga", "quadrupole_coupling_size_MHz": 1.05, "highest_NQR_line_MHz": 0.525}, "Ga2": {"Vzz_1e21_V_per_m2": 0.41, "asymmetry": 0.0, "isotope": "69Ga", "quadrupole_coupling_size_MHz": 1.68, "highest_NQR_line_MHz": 0.838}, "Ga3": {"Vzz_1e21_V_per_m2": 1.15, "asymmetry": 0.0, "isotope": "69Ga", "quadrupole_coupling_size_MHz": 4.75, "highest_NQR_line_MHz": 2.37}, "Ga4": {"Vzz_1e21_V_per_m2": -0.045, "asymmetry": 0.0, "isotope": "69Ga", "quadrupole_coupling_size_MHz": 0.186, "highest_NQR_line_MHz": 0.093}, "As1": {"Vzz_1e21_V_per_m2": 5.09, "asymmetry": 0.0, "isotope": "75As", "quadrupole_coupling_size_MHz": 38.3, "highest_NQR_line_MHz": 19.1}, "As2": {"Vzz_1e21_V_per_m2": -0.55, "asymmetry": 0.0, "isotope": "75As", "quadrupole_coupling_size_MHz": 4.1, "highest_NQR_line_MHz": 2.05}, "As3": {"Vzz_1e21_V_per_m2": -0.42, "asymmetry": 0.0, "isotope": "75As", "quadrupole_coupling_size_MHz": 3.19, "highest_NQR_line_MHz": 1.6}, "As4": {"Vzz_1e21_V_per_m2": -0.49, "asymmetry": 0.0, "isotope": "75As", "quadrupole_coupling_size_MHz": 3.65, "highest_NQR_line_MHz": 1.82}, "S": {"Vzz_1e21_V_per_m2": 5.42, "asymmetry": 0.0, "isotope": "33S", "quadrupole_coupling_size_MHz": 9.09, "highest_NQR_line_MHz": 4.55}}}, "structure": {"cell": {"a": 4.024, "c": 49.834}, "sites": [["Hg", "3a", 0, 0, 0], ["Ga", "3a", 0, 0, 0.1982], ["Ga", "3a", 0, 0, 0.4004], ["Ga", "3a", 0, 0, 0.5968], ["Ga", "3a", 0, 0, 0.7993], ["As", "3a", 0, 0, 0.0511], ["As", "3a", 0, 0, 0.2475], ["As", "3a", 0, 0, 0.4497], ["As", "3a", 0, 0, 0.8486], ["S", "3a", 0, 0, 0.6426]], "relaxed_in": "r²SCAN", "starting_structure": "a calculated one, made by putting other elements into a structure from the Materials Project or the Crystallography Open Database and relaxing it with the learned potential PET-OMat"}, "ground_state": {"method": "r²SCAN", "program": "dft", "energy_above_hull_meV_per_atom": 13, "magnetic_order": "none"}, "notes_on_the_results": {"notes": ["The remaining notes are on the crystal's structure and ground state.", "Without spin–orbit coupling, a narrow gap in r²SCAN of a compound of Sb, Te, Hg or Tl can be too wide as well as too narrow."]}, "run_times": {"this_property": ["r²SCAN single point with electric field gradients (10 atoms, 196 k-points): 28 s on 4 vCPUs (Intel Xeon)."]}}